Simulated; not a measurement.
{"formula": "MnNbO3F", "space_group": "P2_1/m", "property": "orbital make-up of the electronic states", "method": {"name": "r²SCAN+U (U = 1.7 eV on Mn), with Löwdin's projections of the states", "program": "our DFT code", "known_error": "In our tests on eleven compounds of Cr to Ni, VASP's U, which acts on other orbitals than our DFT code's, gave the d states 1 to 9 points more of the valence edge, in one made the lowest empty state another band's, and moved the d states' centre up by up to 0.4 eV and the anion's p down by up to 0.6 in the five where those were compared, while another choice of orbitals often changes a share by 10 to 60% of itself."}, "notes": ["Our DFT code projects the states on free atoms' orbitals, made orthogonal by Löwdin's method, and our own script averages over energy, so counts and shares are approximate.", "A shell's centre is the mean energy of the middle 80% of its filled states, over all its element's atoms, and its marks are the means around their 10% and 90% points. Its count includes its share of the bonds, so a formally empty shell has one too.", "What a shell has below the lowest energy that is counted, as in the 2s bands of N, O and F, is left out, so its count can be short.", "Energies are from the valence-band top, and states are counted down to −12 eV. A shell may have gaps between its marks, so its centre is a mean and needn't be a level. Weight in a distant band can pull a mark far out, and the centre too.", "The U lowers the filled states of the shell that it acts on and raises the empty ones, so these figures depend on its size.", "The shares of the highest filled and the lowest empty state are means over any states that are degenerate with them. Those within 0.3 eV can differ, since a flatter band nearby can outweigh that state.", "The rest of the states lies in shells that aren't named, such as most elements' outer s, or in no orbital, as between the atoms. Most metals' empty p shells aren't projected on, so their neighbours' counts and shares take in part of that weight.", "The remaining notes are on the crystal's structure and ground state.", "In our tests on oxides of divalent Mn or Ni, the gap in r²SCAN with a U was mostly too narrow, by up to 1.8 eV.", "r²SCAN+U can choose the wrong magnetic order, or give one to a crystal that really has none."], "structure": {"cell": {"a": 6.529, "b": 3.695, "c": 6.894, "beta": 111.55}, "sites": [["Mn", "2e", 0.1476, 0.25, 0.2027], ["Nb", "2e", 0.3303, 0.25, 0.783], ["O", "2e", 0.0947, 0.25, 0.8808], ["O", "2e", 0.1954, 0.25, 0.5087], ["O", "2e", 0.5757, 0.25, 0.14], ["F", "2e", 0.6493, 0.25, 0.7556]], "relaxed_in": "r²SCAN+U (U = 1.7 eV on Mn)", "starting_structure": "a calculated one from the Open Quantum Materials Database"}, "values": {"filled_shells": {"Mn 3d": {"electrons_per_atom": 5.1, "centre_eV": -2.39, "lower_mark_eV": -4.9, "upper_mark_eV": -0.5}, "Nb 4d": {"electrons_per_atom": 2.5, "centre_eV": -4.75, "lower_mark_eV": -6.2, "upper_mark_eV": -2.5}, "O 2p": {"electrons_per_atom": 4.9, "centre_eV": -3.51, "lower_mark_eV": -5.8, "upper_mark_eV": -1.8}, "F 2p": {"electrons_per_atom": 5.7, "centre_eV": -4.74, "lower_mark_eV": -6.1, "upper_mark_eV": -2.8}}, "shares_within_0.3_eV_of_the_valence_band_top_percent": {"Mn 3d": 53, "O 2p": 32, "F 2p": 5, "Nb 4d": 5, "the rest": 6}, "shares_within_0.3_eV_of_the_conduction_band_bottom_percent": {"Nb 4d": 75, "O 2p": 16, "Mn 3d": 4, "F 2p": 1, "the rest": 3}, "shares_of_the_highest_filled_state_percent": {"Mn 3d": 52, "O 2p": 33, "F 2p": 6, "Nb 4d": 5, "the rest": 5}, "shares_of_the_lowest_empty_state_percent": {"Nb 4d": 78, "O 2p": 13, "Mn 3d": 5, "F 2p": 1, "the rest": 2}}, "ground_state": {"method": "r²SCAN+U", "program": "our DFT code", "energy_above_hull_meV_per_atom": 35, "magnetic_order": "antiferromagnetic"}, "notes_on_the_results": {"notes": ["The remaining notes are on the crystal's structure and ground state.", "The crystal's relaxation began in space group P-1 with 12 atoms in the primitive cell, and ended within 0.03 Å of the higher symmetry of space group P2_1/m."]}, "run_times": {"this_property": ["Our DFT code, r²SCAN+U single point with density of states (24 atoms, 84 k-points, 600-point k-mesh for the density of states, spin-polarised): 10 min on 16 vCPUs (AMD EPYC)."]}}